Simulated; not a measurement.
{"formula": "Fe3CoP4", "space_group": "Pm", "property": "orbital make-up of the electronic states", "method": {"name": "r²SCAN, with Löwdin's projections of the states", "program": "our DFT code", "known_error": "In our tests on 61 crystals, our DFT code and VASP agreed within 0.05 eV on a centre and 1 point on a share nine times in ten, but another choice of orbitals often changes a share by 10 to 60% of itself, and typically moves a centre by 0.1 eV, or by 0.3 for an early metal's d and 0.7 for a metal's p."}, "notes": ["Our DFT code projects the states on free atoms' orbitals, made orthogonal by Löwdin's method, and our own script averages over energy, so counts and shares are approximate.", "A shell's centre is the mean energy of the middle 80% of its filled states, over all its element's atoms, and its marks are the means around their 10% and 90% points. Its count includes its share of the bonds, so a formally empty shell has one too.", "Energies are from the Fermi level, and states are counted down to −12 eV, or −17 for P 3p. A shell may have gaps between its marks, so its centre is a mean and needn't be a level. Weight in a distant band can pull a mark far out, and the centre too.", "Densities of states are of both spins, and are converged to about 5%, except beside narrow peaks and in dips. Those at the Fermi level are averaged over about 0.1 eV, so beside a steep edge they take in its tail.", "The rest of the states lies in shells that aren't named, such as most elements' outer s, or in no orbital, as between the atoms. Most metals' empty p shells aren't projected on, so their neighbours' counts and shares take in part of that weight.", "The remaining notes are on the crystal's structure and ground state.", "r²SCAN puts the magnetic metals Cr, Fe and Co too low in energy beside many of their compounds, so one that has been made can seem unstable, most of all where that element is among its competing phases.", "r²SCAN can give a metal moments that are too large, or that the real one lacks, and can choose the wrong order."], "caution": "The crystal's structure or ground state is in some doubt; see the notes after the results.", "structure": {"cell": {"a": 5.094, "b": 3.122, "c": 5.672, "beta": 90.28}, "sites": [["Fe", "1a", 0, 0, 0], ["Fe", "1a", 0.501, 0, 0.1019], ["Fe", "1b", 0.5001, 0.5, 0.5033], ["Co", "1b", -0.0012, 0.5, 0.5971], ["P", "1a", 0.3087, 0, 0.7299], ["P", "1a", 0.8117, 0, 0.3731], ["P", "1b", 0.1942, 0.5, 0.2282], ["P", "1b", 0.692, 0.5, 0.8715]], "relaxed_in": "r²SCAN", "starting_structure": "a calculated one from the Open Quantum Materials Database"}, "values": {"filled_shells": {"Fe 3d": {"electrons_per_atom": 7.0, "centre_eV": -2.72, "lower_mark_eV": -5.6, "upper_mark_eV": -1.0}, "Co 3d": {"electrons_per_atom": 8.0, "centre_eV": -2.74, "lower_mark_eV": -5.3, "upper_mark_eV": -1.1}, "P 3p": {"electrons_per_atom": 3.5, "centre_eV": -5.54, "lower_mark_eV": -9.1, "upper_mark_eV": -2.9}}, "states_at_the_fermi_level_per_eV_per_atom": 0.19, "mean_states_per_eV_per_atom_in_ranges_from_the_fermi_level": {"−1.5 to 0 eV": 0.67, "−0.3 to 0 eV": 0.12, "0 to 0.3 eV": 0.45, "0 to 1.5 eV": 0.58}, "shares_at_the_fermi_level_percent": {"Fe 3d": 57, "Co 3d": 19, "P 3p": 17, "the rest": 6}, "states_at_the_fermi_level_per_eV_per_atom_of_its_element": {"Fe 3d": 0.29, "Co 3d": 0.29, "P 3p": 0.064}}, "ground_state": {"method": "r²SCAN", "program": "our DFT code", "energy_above_hull_meV_per_atom": 2, "magnetic_order": "ferrimagnetic", "kind_of_order_is_decided_in_this_method": false}, "notes_on_the_results": {"notes": ["Within 1.5 eV of the Fermi level the density of states, per eV and atom and averaged over about 0.1 eV, is highest (1.42) at −1.15 eV. Within 1.5 eV of the Fermi level it is lowest (0.11) at −0.25 eV.", "The remaining notes are on the crystal's structure and ground state.", "The magnetic order is undecided, since the lowest states are too close to rank with confidence."]}, "run_times": {"this_property": ["Our DFT code, r²SCAN single point with density of states (8 atoms, 462 k-points, 3,276-point k-mesh for the density of states, spin-polarised): 1.7 min on 16 vCPUs (AMD EPYC)."]}}